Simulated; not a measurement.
{"formula": "LaCeBr4", "space_group": "P2/m", "property": "magnetic ground state among collinear orders", "method": {"name": "r²SCAN+rVV10", "program": "dft", "known_error": "On compounds of Ce, Yb and the actinides in our tests, it told rightly whether a magnet has a net moment or is an antiferromagnet in 29 of 41, and gave moments to 30 of 43 that have no magnetic order."}, "notes": ["The moments are spins alone, and a site's is that within a sphere whose radius is about 0.4 of its atom's shortest bond.", "The polarisation is averaged over about 0.1 eV.", "r²SCAN leaves the 4f electron of trivalent Ce at the Fermi level, which can make an insulator a metal. A partly filled 4f shell has several states in r²SCAN, and a calculation can end in one that is up to 0.1 eV per atom above the lowest.", "Without a U, r²SCAN+rVV10 can turn an insulating oxide or halide with moments into a metal.", "r²SCAN+rVV10 can give a metal moments that are too large, or that the real one lacks, and can choose the wrong order.", "The moment on Ce is the spin alone, without the orbital moment, which opposes the spin and is usually larger."], "caution": "Some of these results are doubtful; see the notes after them.", "values": {"magnetic_order": "ferromagnetic", "kind_of_order_is_decided_in_this_method": false, "net_moment_μB_per_formula_unit": 1.85, "magnetisation_T": 0.11, "site_moments_μB": {"La": 0.06, "Ce": 1.33}, "spin_polarisation_at_fermi_level_percent": 25, "list_of_orders": [{"order": "spins opposed in none of the Ce–Ce pairs at 4.01 Å, all at 7.17 Å and all at 7.26 Å", "energy_meV_per_magnetic_atom": -22}, {"order": "spins opposed in none of the Ce–Ce pairs at 4.01 Å, all at 7.17 Å and none at 7.26 Å", "energy_meV_per_magnetic_atom": -22}, {"order": "parallel spins", "energy_meV_per_magnetic_atom": 0}]}, "structure": {"cell": {"a": 7.166, "b": 4.018, "c": 7.256, "beta": 108.81}, "sites": [["La", "1a", 0, 0, 0], ["Ce", "1e", 0.5, 0.5, 0], ["Br", "2m", 0.2407, 0, 0.7254], ["Br", "2n", 0.2643, 0.5, 0.2765]], "relaxed_in": "r²SCAN+rVV10", "starting_structure": "a calculated one from the Alexandria database"}, "ground_state": {"method": "r²SCAN+rVV10", "program": "dft", "energy_above_hull_meV_per_atom": 104}, "notes_on_the_results": {"notes": ["By their coarse meshes of k-points, the list's energies can be several meV off.", "The magnetic order is undecided, since the runs disagree on how the lowest states rank. The values are for one of them.", "This is the lowest state found from 13 collinear starts. The list's distances and energies, per Ce, are from rougher runs with fewer k-points, on the structure relaxed from parallel spins. The lowest of them had no final run. The list leaves out further states, from +11.1 up.", "The list's differences are far larger than the final runs', so its states probably have other fillings of the orbitals, and those differences aren't couplings of the spins."]}}